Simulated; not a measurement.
{"formula": "YNbPt2Sn2", "space_group": "Pmn2_1", "property": "Bader charges", "method": {"name": "r²SCAN, with Bader's analysis of the density", "program": "our DFT code", "known_error": "In our tests on over 100 crystals, our DFT code's and VASP's mean charges of an element differed by 0.01 e in the median, and by about 0.3 e at most, in perchlorates, where our DFT code's match a calculation with all the electrons."}, "notes": ["Sites are numbered by element in the order of the structure's list, and are given only where an element's atoms differ by 0.05 e or more.", "A Bader charge is not an oxidation state: in a salt it's usually smaller, and in an alloy it also counts how the atoms share the space.", "Our own script averages the atoms' charges, and gives any maximum of the density on a bond between two like atoms of a non-metal or metalloid to those atoms.", "The values leave out spin–orbit coupling.", "The remaining notes are on the crystal's structure and ground state.", "In an intermetallic compound, boride, carbide or silicide of a transition metal, the gap in r²SCAN can be too wide as well as too narrow."], "structure": {"cell": {"a": 4.521, "b": 9.077, "c": 6.426}, "sites": [["Y", "2a", 0, 0.1232, 0], ["Nb", "2a", 0, 0.6225, 0.0083], ["Pt", "2a", 0, 0.3892, 0.2689], ["Pt", "2a", 0, 0.8545, 0.2358], ["Sn", "2a", 0, 0.1292, 0.4931], ["Sn", "2a", 0, 0.6243, 0.5191]], "relaxed_in": "r²SCAN", "starting_structure": "a calculated one from the Open Quantum Materials Database"}, "values": {"mean_charges_e": {"Y": 1.73, "Nb": 1.45, "Pt": -1.76, "Sn": 0.17}, "charges_of_unlike_sites_e": {"Pt1": -1.73, "Pt2": -1.79, "Sn1": 0.06, "Sn2": 0.28}, "mean_basin_volumes_Å3": {"Y": 15.2, "Nb": 15.7, "Pt": 26.8, "Sn": 23.7}}, "ground_state": {"method": "r²SCAN", "program": "our DFT code", "energy_above_hull_meV_per_atom": 0, "magnetic_order": "none"}, "run_times": {"this_property": ["Our DFT code, r²SCAN single point with Bader charges (12 atoms, 140 k-points): 56 s on 4 vCPUs (AMD EPYC)."]}}